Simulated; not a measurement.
{"formula": "TiRuSi", "space_group": "Pnma", "property": "phonon spectrum", "method": {"name": "harmonic phonons by finite displacements in r²SCAN", "program": "The DFT code for the forces and phonopy 4.13 for the interpolation, with our own scripts for the force constants and sums", "known_error": "In our tests on crystals that r²SCAN makes metals without moments, the entropy at 298 K was typically 2% from the measured one and at worst 13% too low (13 crystals), the highest optical frequency at Γ, without any longitudinal shift, typically 4% and at worst 14% (14), and the zone's boundary wasn't tested."}, "notes": ["The force constants are from frozen waves at 10 distinct wavevectors, on a superlattice that is at least 12 Å across.", "The electrons are smeared by 0.15 eV, which weakens any anomaly that comes from the Fermi surface.", "The sums over the modes are given whether or not the crystal survives to each temperature, and leave out anharmonicity, thermal expansion and the electrons' part.", "The k-points can move a metal's low modes far: in our tests a denser mesh raised one by half in one metal, and made a large imaginary one real in another.", "An instability that the Fermi surface causes between the calculated wavevectors could be missed, as could a weak one to a uniform strain.", "The Debye temperature is that of a Debye spectrum with the same mean frequency, and can lie far from the usual one, which rests on the sound waves.", "The dispersion's lines are in the reciprocal axes of the conventional cell, and run from Γ up to the wave that doubles the primitive cell. A point with * is interpolated, which is least sure for the lowest branches, and can make a real mode imaginary.", "Wavevectors q are in the reciprocal axes of the conventional cell.", "The remaining notes are on the crystal's structure and ground state.", "The crystal lies 55 meV per atom above another structure of this formula, a measured one (COD 1523929) in space group Ima2.", "A real form can lie above another if it is made at high pressure or temperature. DFT can also misrank two forms, as r²SCAN puts rutile above anatase, and hcp Co above bcc."], "caution": "Some of these results are doubtful; see the notes after them.", "structure": {"cell": {"a": 6.122, "b": 3.973, "c": 7.114}, "sites": [["Ti", "4c", 0.0086, 0.25, 0.1922], ["Ru", "4c", 0.163, 0.25, 0.5559], ["Si", "4c", 0.2775, 0.25, 0.8796]], "relaxed_in": "r²SCAN", "starting_structure": "a calculated one from the Materials Project"}, "values": {"has_imaginary_modes": false, "highest_frequency_cm-1": 445, "optical_frequencies_at_gamma_cm-1": [97, 109, 123, 142, 142, 164, 164, 176, 191, 194, 199, 201, 201, 203, 209, 225, 231, 240, 240, 261, 270, 325, 331, 333, 344, 392, 395, 404, 410, 420, 423, 426, 437], "frequencies_at_zone_boundary_cm-1": {"q = (1/2, 0, 0)": [81, 81, 91, 91, 124, 124, 158, 158, 166, 166, 179, 179, 189, 189, 210, 210, 216, 216, 225, 225, 232, 232, 240, 240, 330, 330, 341, 341, 396, 396, 410, 410, 422, 422, 427, 427], "q = (0, 0, 1/2)": [85, 85, 88, 88, 124, 124, 144, 144, 159, 159, 171, 171, 193, 193, 202, 202, 203, 203, 224, 224, 232, 232, 264, 264, 330, 330, 342, 342, 396, 396, 412, 412, 415, 415, 434, 434], "q = (0, 1/2, 1/2)": [85, 85, 108, 108, 139, 139, 152, 152, 170, 170, 176, 176, 195, 195, 197, 197, 212, 212, 226, 226, 237, 237, 251, 251, 323, 323, 343, 343, 404, 404, 405, 405, 424, 424, 445, 445], "q = (1/2, 0, 1/2)": [99, 99, 99, 99, 115, 115, 158, 158, 170, 170, 174, 174, 192, 192, 211, 211, 219, 219, 219, 219, 231, 231, 247, 247, 334, 334, 338, 338, 398, 398, 406, 406, 423, 423, 426, 426], "q = (0, 1/2, 0)": [100, 100, 103, 103, 127, 127, 142, 142, 159, 159, 178, 178, 201, 201, 207, 207, 222, 222, 227, 227, 233, 233, 237, 237, 322, 322, 347, 347, 403, 403, 403, 403, 424, 424, 444, 444], "q = (1/2, 1/2, 1/2)": [107, 107, 107, 107, 147, 147, 147, 147, 171, 171, 171, 171, 189, 189, 189, 189, 213, 213, 213, 213, 244, 244, 244, 244, 333, 333, 333, 333, 403, 403, 403, 403, 438, 438, 438, 438], "q = (1/2, 1/2, 0)": [109, 109, 109, 109, 138, 138, 138, 138, 177, 177, 177, 177, 196, 196, 196, 196, 209, 209, 209, 209, 237, 237, 237, 237, 333, 333, 333, 333, 402, 402, 402, 402, 437, 437, 437, 437]}, "dispersion_cm-1": {"(ζ, 0, 0)": {"ζ = 0": [0, 0, 0, 97, 109, 123, 142, 142, 164, 164, 176, 191, 194, 199, 201, 201, 203, 209, 225, 231, 240, 240, 261, 270, 325, 331, 333, 344, 392, 395, 404, 410, 420, 423, 426, 437], "ζ = 1/4*": [49, 51, 84, 86, 123, 127, 136, 149, 169, 171, 173, 186, 189, 196, 200, 205, 210, 217, 220, 232, 233, 236, 247, 262, 328, 329, 338, 343, 395, 397, 401, 414, 418, 424, 426, 434], "ζ = 1/2": [81, 81, 91, 91, 124, 124, 158, 158, 166, 166, 179, 179, 189, 189, 210, 210, 216, 216, 225, 225, 232, 232, 240, 240, 330, 330, 341, 341, 396, 396, 410, 410, 422, 422, 427, 427]}, "(0, ζ, 0)": {"ζ = 0": [0, 0, 0, 97, 109, 123, 142, 142, 164, 164, 176, 191, 194, 199, 201, 201, 203, 209, 225, 231, 240, 240, 261, 270, 325, 331, 333, 344, 392, 395, 404, 410, 420, 423, 426, 437], "ζ = 1/4*": [79, 80, 96, 97, 117, 118, 131, 144, 170, 184, 184, 187, 191, 197, 202, 203, 210, 214, 217, 223, 228, 242, 244, 248, 327, 328, 335, 348, 395, 397, 401, 411, 429, 429, 433, 439], "ζ = 1/2": [100, 100, 103, 103, 127, 127, 142, 142, 159, 159, 178, 178, 201, 201, 207, 207, 222, 222, 227, 227, 233, 233, 237, 237, 322, 322, 347, 347, 403, 403, 403, 403, 424, 424, 444, 444]}, "(0, 0, ζ)": {"ζ = 0": [0, 0, 0, 97, 109, 123, 142, 142, 164, 164, 176, 191, 194, 199, 201, 201, 203, 209, 225, 231, 240, 240, 261, 270, 325, 331, 333, 344, 392, 395, 404, 410, 420, 423, 426, 437], "ζ = 1/4*": [44, 46, 77, 112, 116, 117, 122, 152, 161, 163, 170, 187, 188, 201, 201, 201, 207, 212, 213, 226, 235, 238, 263, 267, 326, 333, 336, 343, 393, 397, 405, 411, 418, 420, 429, 436], "ζ = 1/2": [85, 85, 88, 88, 124, 124, 144, 144, 159, 159, 171, 171, 193, 193, 202, 202, 203, 203, 224, 224, 232, 232, 264, 264, 330, 330, 342, 342, 396, 396, 412, 412, 415, 415, 434, 434]}}, "density_of_states": {"bin_width_cm-1": 25, "percent_of_modes": [0, 0, 1, 5, 7, 7, 8, 12, 14, 11, 1, 0, 1, 10, 0, 4, 9, 10]}, "mean_frequency_cm-1": 247, "mean_frequency_by_element_cm-1": {"Ti": 201, "Ru": 190, "Si": 350}, "debye_temperature_of_the_mean_frequency_K": 475, "widest_gap_cm-1": 52, "branch_groups": [{"branches": 24, "range_cm-1": [0, 270], "kinetic_energy_percent": {"Ru": 46, "Ti": 46}}, {"branches": 4, "range_cm-1": [322, 348], "kinetic_energy_percent": {"Si": 79, "Ti": 15}}, {"branches": 8, "range_cm-1": [392, 445], "kinetic_energy_percent": {"Si": 86}}], "zero_point_energy_meV_per_atom": 46.0, "vibrational_free_energy_meV_per_atom": {"50 K": 46, "100 K": 44, "200 K": 32, "298 K": 11, "600 K": -95, "1000 K": -294}, "vibrational_entropy_J_per_K_mol_atoms": {"50 K": 1.3, "100 K": 6.2, "200 K": 16.8, "298 K": 24.9, "600 K": 41.2, "1000 K": 53.6}, "isochoric_heat_capacity_J_per_K_mol_atoms": {"50 K": 3.6, "100 K": 11.0, "200 K": 19.0, "298 K": 21.8, "600 K": 24.1, "1000 K": 24.6}, "isochoric_specific_heat_at_298_K_J_per_g_K": 0.37, "mean_on_site_force_constant_N_per_m": {"Ti": 128, "Ru": 251, "Si": 220}, "rms_displacement_along_one_axis_at_298_K_Å": {"Ti": 0.078, "Ru": 0.06, "Si": 0.07}, "rms_displacement_along_one_axis_at_0_K_Å": {"Ti": 0.045, "Ru": 0.032, "Si": 0.046}, "rms_displacement_by_axis_at_298_K_Å": {"Ti": {"a": 0.079, "b": 0.079, "c": 0.076}, "Ru": {"a": 0.061, "b": 0.057, "c": 0.061}, "Si": {"a": 0.072, "b": 0.063, "c": 0.076}}}, "ground_state": {"method": "r²SCAN", "program": "dft", "energy_above_hull_meV_per_atom": 55, "magnetic_order": "none"}, "notes_on_the_results": {"notes": ["The zone's boundary is listed only where a wave doubles the cell. The softest mode there has 44% of its kinetic energy on Ru, 37% on Ti and 19% on Si, and moves the atoms mostly along c.", "It's calculated as a metal, without LO–TO splitting, so if the real crystal has a gap, the top of each band of modes may be too low."]}, "run_times": {"this_property": ["r²SCAN single point (12 atoms, 512 k-points): 24 s on 4 vCPUs (AMD EPYC).", "r²SCAN single point, 68 runs: from 20 s (12 atoms, 512 k-points) to 7.6 min (48 atoms, 128 k-points) on 16 vCPUs, summing to 98 min.", "phonopy, phonon spectrum and thermal properties from given force constants (12 atoms): 2 s on 4 vCPUs (AMD EPYC).", "phonopy, phonon density of states from given force constants (12 atoms): 2 s on 4 vCPUs (AMD EPYC).", "phonopy, phonon dispersion from given force constants (12 atoms): 2 s on 4 vCPUs (AMD EPYC).", "Together these used 26 vCPU-hours."]}}